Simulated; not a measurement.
{"material": "amorphous Ho₂O₃ on GaN", "family": "amorphous insulators on GaN and silicon carbide", "design": {"channel": "GaN", "host": "Ho", "guest": null, "share": 0.1, "nitrogen": 0}, "what": "one periodic stack of amorphous Ho₂O₃ and GaN(0001), with two interfaces", "formula": "Ga120Ho40H18N120O69", "method": "Quenched from the melt with the learned potential PET-MAD, and partly relaxed in r²SCAN (our DFT code) with the channel's inner planes held. The barriers use this stack's line-up, HSE06 edges for the channel, and dielectric-dependent PBE0 edges for the vibrating glass. The channel is two mirrored halves, whose backs are capped with hydrogen and face each other across a gap.", "check_against_measurements": {"summary": "Barriers for holes were compared with 18 photoemission values from three groups, mostly of simple oxides on GaN. A change of insulator within one group's values was 0.63 eV off, against 1.03 eV for predicting no change, but among the metal oxides alone it was hardly better than predicting no change. Barriers for electrons failed the same check (1.6 eV off, no better than no change), and oxynitrides, the interface's own dipole and the other properties are unchecked.", "properties": {"barrier for holes": {"bar": "missed, with an error in a change of 0.63 eV, where 0.5 was allowed and predicting no change gives 1.03", "least_change_taken_as_resolved": "0.65 eV"}}, "failed": {"barrier for electrons": "an error in a change of 1.63 eV, against a bar of 0.50 and 1.60 for predicting no change"}}, "known_limit": "Against 12 measured cases on GaN and SiC, ten of this method's conduction edges were within about 0.8 eV, as often high as low. MgO's was about 3 eV too low, and that of an oxide of Al and Ti 1.5 eV too high. So a change in the barrier for electrons between insulators was no better than predicting none. Where our DFT code holds a lanthanide's 4f shell in the core, it uses pslibrary's PAW files with an added f projector. That projector was set by agreement with VASP, so a repeat in VASP isn't wholly independent.", "caveats": ["The learned potential treated Ho as Y. DFT has Ho with its 4f shell in the core, so the edges leave out any 4f levels.", "By our own rule, a cell is partly crystallised if its cations' strongest Bragg peak is over half a perfect crystal's. Glassy ones have 0.15 to 0.4 of it, and some lie between.", "The hybrid's gaps of these glasses can miss those of real films by about 2 eV either way. Silica's is 9.9 eV against a measured 8.9 (Afanas'ev and Stesmans, 2000), and MgO's barriers on GaN are 2.3 eV for holes and 0.1 for electrons, against a measured 1.2 and 2.8 (Supardan and colleagues, 2019)."], "quench_ps": 13.8, "partly_crystallised": false, "strongest_bragg_peak_of_the_cations": 0.266, "barriers_ev": {"electrons": 0.747, "holes": 1.343}, "r2scan_gap_at_one_k_point_ev": 2.357, "largest_force_left_ev_angstrom": 0.08, "structure_from_learned_potential": {"lattice_angstrom": [[9.567, 5.524, 0.0], [-9.567, 5.524, 0.0], [0.0, 0.0, 45.835]], "sites_fractional": [["Ga", 0.9959, 0.4968, 0.6124], ["Ga", 0.1771, 0.8368, 0.6117], ["Ga", 0.008, 0.0022, 0.6128], ["Ga", 0.1781, 0.3463, 0.6141], ["Ga", 0.3371, 0.6728, 0.6108], ["Ga", 0.3382, 0.1719, 0.6096], ["Ga", 0.5161, 0.5009, 0.6082], ["Ga", 0.6615, 0.831, 0.6111], ["Ga", 0.5077, 0.0109, 0.6136], ["Ga", 0.6728, 0.3373, 0.6137], ["Ga", 0.8429, 0.6777, 0.6144], ["Ga", 0.8416, 0.1612, 0.6132], ["N", 0.1655, 0.6631, 0.5981], ["N", 0.3402, 0.005, 0.5976], ["N", 0.1686, 0.1742, 0.5988], ["N", 0.3451, 0.507, 0.5985], ["N", 0.5007, 0.8414, 0.5977], ["N", 0.5082, 0.3316, 0.596], ["N", 0.6781, 0.6747, 0.5969], ["N", 0.8367, 0.9946, 0.5985], ["N", 0.678, 0.1719, 0.5993], ["N", 0.8351, 0.5067, 0.5991], ["N", 0.0101, 0.8384, 0.5986], ["N", 0.0058, 0.3337, 0.5992], ["Ga", 0.1658, 0.6658, 0.5555], ["Ga", 0.3345, 0.0003, 0.5553], ["Ga", 0.1661, 0.1677, 0.5558], ["Ga", 0.3342, 0.5004, 0.5555], ["Ga", 0.5002, 0.835, 0.5553], ["Ga", 0.5016, 0.3326, 0.5544], ["Ga", 0.6695, 0.6687, 0.555], ["Ga", 0.834, 0.9994, 0.5558], ["Ga", 0.6681, 0.1675, 0.5563], ["Ga", 0.833, 0.5011, 0.5562], ["Ga", 0.0008, 0.8336, 0.5559], ["Ga", 0.0007, 0.3331, 0.5562], ["N", 0.0, 0.5, 0.5415], ["N", 0.1667, 0.8333, 0.5415], ["N", 0.0, 0.0, 0.5415], ["N", 0.1667, 0.3333, 0.5415], ["N", 0.3333, 0.6667, 0.5415], ["N", 0.3333, 0.1667, 0.5415], ["N", 0.5, 0.5, 0.5415], ["N", 0.6667, 0.8333, 0.5415], ["N", 0.5, 0.0, 0.5415], ["N", 0.6667, 0.3333, 0.5415], ["N", 0.8333, 0.6667, 0.5415], ["N", 0.8333, 0.1667, 0.5415], ["Ga", 0.0, 0.5, 0.4988], ["Ga", 0.1667, 0.8333, 0.4988], ["Ga", 0.0, 0.0, 0.4988], ["Ga", 0.1667, 0.3333, 0.4988], ["Ga", 0.3333, 0.6667, 0.4988], ["Ga", 0.3333, 0.1667, 0.4988], ["Ga", 0.5, 0.5, 0.4988], ["Ga", 0.6667, 0.8333, 0.4988], ["Ga", 0.5, 0.0, 0.4988], ["Ga", 0.6667, 0.3333, 0.4988], ["Ga", 0.8333, 0.6667, 0.4988], ["Ga", 0.8333, 0.1667, 0.4988], ["N", 0.1667, 0.6667, 0.4849], ["N", 0.3333, 1.0, 0.4849], ["N", 0.1667, 0.1667, 0.4849], ["N", 0.3333, 0.5, 0.4849], ["N", 0.5, 0.8333, 0.4849], ["N", 0.5, 0.3333, 0.4849], ["N", 0.6667, 0.6667, 0.4849], ["N", 0.8333, 1.0, 0.4849], ["N", 0.6667, 0.1667, 0.4849], ["N", 0.8333, 0.5, 0.4849], ["N", 0.0, 0.8333, 0.4849], ["N", 1.0, 0.3333, 0.4849], ["Ga", 0.1667, 0.6667, 0.4422], ["Ga", 0.3333, 1.0, 0.4422], ["Ga", 0.1667, 0.1667, 0.4422], ["Ga", 0.3333, 0.5, 0.4422], ["Ga", 0.5, 0.8333, 0.4422], ["Ga", 0.5, 0.3333, 0.4422], ["Ga", 0.6667, 0.6667, 0.4422], ["Ga", 0.8333, 1.0, 0.4422], ["Ga", 0.6667, 0.1667, 0.4422], ["Ga", 0.8333, 0.5, 0.4422], ["Ga", 0.0, 0.8333, 0.4422], ["Ga", 1.0, 0.3333, 0.4422], ["N", 0.0, 0.5, 0.4282], ["N", 0.1667, 0.8333, 0.4282], ["N", 0.0, 0.0, 0.4282], ["N", 0.1667, 0.3333, 0.4282], ["N", 0.3333, 0.6667, 0.4282], ["N", 0.3333, 0.1667, 0.4282], ["N", 0.5, 0.5, 0.4282], ["N", 0.6667, 0.8333, 0.4282], ["N", 0.5, 0.0, 0.4282], ["N", 0.6667, 0.3333, 0.4282], ["N", 0.8333, 0.6667, 0.4282], ["N", 0.8333, 0.1667, 0.4282], ["Ga", 0.0, 0.5, 0.3855], ["Ga", 0.1667, 0.8333, 0.3855], ["Ga", 0.0, 0.0, 0.3855], ["Ga", 0.1667, 0.3333, 0.3855], ["Ga", 0.3333, 0.6667, 0.3855], ["Ga", 0.3333, 0.1667, 0.3855], ["Ga", 0.5, 0.5, 0.3855], ["Ga", 0.6667, 0.8333, 0.3855], ["Ga", 0.5, 0.0, 0.3855], ["Ga", 0.6667, 0.3333, 0.3855], ["Ga", 0.8333, 0.6667, 0.3855], ["Ga", 0.8333, 0.1667, 0.3855], ["N", 0.1667, 0.6667, 0.3715], ["N", 0.3333, 1.0, 0.3715], ["N", 0.1667, 0.1667, 0.3715], ["N", 0.3333, 0.5, 0.3715], ["N", 0.5, 0.8333, 0.3715], ["N", 0.5, 0.3333, 0.3715], ["N", 0.6667, 0.6667, 0.3715], ["N", 0.8333, 1.0, 0.3715], ["N", 0.6667, 0.1667, 0.3715], ["N", 0.8333, 0.5, 0.3715], ["N", 0.0, 0.8333, 0.3715], ["N", 1.0, 0.3333, 0.3715], ["H", 0.3333, 1.0, 0.3493], ["H", 0.1667, 0.1667, 0.3493], ["H", 0.3333, 0.5, 0.3493], ["H", 0.5, 0.8333, 0.3493], ["H", 0.6667, 0.6667, 0.3493], ["H", 0.6667, 0.1667, 0.3493], ["H", 0.8333, 0.5, 0.3493], ["H", 0.0, 0.8333, 0.3493], ["H", 1.0, 0.3333, 0.3493], ["Ga", 0.9983, 0.4959, 0.0002], ["Ga", 0.1626, 0.8254, 0.0014], ["Ga", 0.0011, 0.0001, 0.9977], ["Ga", 0.1651, 0.3344, 0.9976], ["Ga", 0.3304, 0.6625, 0.9995], ["Ga", 0.332, 0.1682, 0.9995], ["Ga", 0.5005, 0.4987, 0.0012], ["Ga", 0.6653, 0.8257, 0.9974], ["Ga", 0.5022, 0.9973, 0.0091], ["Ga", 0.6668, 0.3278, 0.0009], ["Ga", 0.829, 0.6581, 0.999], ["Ga", 0.834, 0.1613, 0.9989], ["N", 0.1658, 0.6621, 0.0148], ["N", 0.3332, 0.9991, 0.0132], ["N", 0.1657, 0.166, 0.0131], ["N", 0.3319, 0.4979, 0.0139], ["N", 0.4995, 0.8284, 0.0141], ["N", 0.4994, 0.3294, 0.0142], ["N", 0.667, 0.6649, 0.0143], ["N", 0.8318, 0.9933, 0.0126], ["N", 0.6693, 0.1629, 0.0156], ["N", 0.8315, 0.4946, 0.0146], ["N", 0.9981, 0.8317, 0.0132], ["N", 0.9978, 0.3283, 0.0138], ["Ga", 0.1665, 0.6654, 0.0569], ["Ga", 0.3314, 0.0003, 0.0574], ["Ga", 0.1657, 0.1668, 0.0558], ["Ga", 0.3325, 0.4989, 0.0562], ["Ga", 0.5003, 0.8299, 0.0573], ["Ga", 0.5, 0.3331, 0.0566], ["Ga", 0.6674, 0.6668, 0.0564], ["Ga", 0.8333, 0.9988, 0.0555], ["Ga", 0.6698, 0.1687, 0.058], ["Ga", 0.8338, 0.5002, 0.0566], ["Ga", 0.9987, 0.8334, 0.056], ["Ga", 0.0003, 0.3328, 0.0561], ["N", 0.0, 0.5, 0.0706], ["N", 0.1667, 0.8333, 0.0706], ["N", 0.0, 0.0, 0.0706], ["N", 0.1667, 0.3333, 0.0706], ["N", 0.3333, 0.6667, 0.0706], ["N", 0.3333, 0.1667, 0.0706], ["N", 0.5, 0.5, 0.0706], ["N", 0.6667, 0.8333, 0.0706], ["N", 0.5, 0.0, 0.0706], ["N", 0.6667, 0.3333, 0.0706], ["N", 0.8333, 0.6667, 0.0706], ["N", 0.8333, 0.1667, 0.0706], ["Ga", 0.0, 0.5, 0.1133], ["Ga", 0.1667, 0.8333, 0.1133], ["Ga", 0.0, 0.0, 0.1133], ["Ga", 0.1667, 0.3333, 0.1133], ["Ga", 0.3333, 0.6667, 0.1133], ["Ga", 0.3333, 0.1667, 0.1133], ["Ga", 0.5, 0.5, 0.1133], ["Ga", 0.6667, 0.8333, 0.1133], ["Ga", 0.5, 0.0, 0.1133], ["Ga", 0.6667, 0.3333, 0.1133], ["Ga", 0.8333, 0.6667, 0.1133], ["Ga", 0.8333, 0.1667, 0.1133], ["N", 0.1667, 0.6667, 0.1273], ["N", 0.3333, 1.0, 0.1273], ["N", 0.1667, 0.1667, 0.1273], ["N", 0.3333, 0.5, 0.1273], ["N", 0.5, 0.8333, 0.1273], ["N", 0.5, 0.3333, 0.1273], ["N", 0.6667, 0.6667, 0.1273], ["N", 0.8333, 1.0, 0.1273], ["N", 0.6667, 0.1667, 0.1273], ["N", 0.8333, 0.5, 0.1273], ["N", 0.0, 0.8333, 0.1273], ["N", 1.0, 0.3333, 0.1273], ["Ga", 0.1667, 0.6667, 0.17], ["Ga", 0.3333, 1.0, 0.17], ["Ga", 0.1667, 0.1667, 0.17], ["Ga", 0.3333, 0.5, 0.17], ["Ga", 0.5, 0.8333, 0.17], ["Ga", 0.5, 0.3333, 0.17], ["Ga", 0.6667, 0.6667, 0.17], ["Ga", 0.8333, 1.0, 0.17], ["Ga", 0.6667, 0.1667, 0.17], ["Ga", 0.8333, 0.5, 0.17], ["Ga", 0.0, 0.8333, 0.17], ["Ga", 1.0, 0.3333, 0.17], ["N", 0.0, 0.5, 0.184], ["N", 0.1667, 0.8333, 0.184], ["N", 0.0, 0.0, 0.184], ["N", 0.1667, 0.3333, 0.184], ["N", 0.3333, 0.6667, 0.184], ["N", 0.3333, 0.1667, 0.184], ["N", 0.5, 0.5, 0.184], ["N", 0.6667, 0.8333, 0.184], ["N", 0.5, 0.0, 0.184], ["N", 0.6667, 0.3333, 0.184], ["N", 0.8333, 0.6667, 0.184], ["N", 0.8333, 0.1667, 0.184], ["Ga", 0.0, 0.5, 0.2267], ["Ga", 0.1667, 0.8333, 0.2267], ["Ga", 0.0, 0.0, 0.2267], ["Ga", 0.1667, 0.3333, 0.2267], ["Ga", 0.3333, 0.6667, 0.2267], ["Ga", 0.3333, 0.1667, 0.2267], ["Ga", 0.5, 0.5, 0.2267], ["Ga", 0.6667, 0.8333, 0.2267], ["Ga", 0.5, 0.0, 0.2267], ["Ga", 0.6667, 0.3333, 0.2267], ["Ga", 0.8333, 0.6667, 0.2267], ["Ga", 0.8333, 0.1667, 0.2267], ["N", 0.1667, 0.6667, 0.2406], ["N", 0.3333, 1.0, 0.2406], ["N", 0.1667, 0.1667, 0.2406], ["N", 0.3333, 0.5, 0.2406], ["N", 0.5, 0.8333, 0.2406], ["N", 0.5, 0.3333, 0.2406], ["N", 0.6667, 0.6667, 0.2406], ["N", 0.8333, 1.0, 0.2406], ["N", 0.6667, 0.1667, 0.2406], ["N", 0.8333, 0.5, 0.2406], ["N", 0.0, 0.8333, 0.2406], ["N", 1.0, 0.3333, 0.2406], ["H", 0.3333, 1.0, 0.2629], ["H", 0.1667, 0.1667, 0.2629], ["H", 0.3333, 0.5, 0.2629], ["H", 0.5, 0.8333, 0.2629], ["H", 0.6667, 0.6667, 0.2629], ["H", 0.6667, 0.1667, 0.2629], ["H", 0.8333, 0.5, 0.2629], ["H", 0.0, 0.8333, 0.2629], ["H", 1.0, 0.3333, 0.2629], ["Ho", 0.9341, 0.0637, 0.7443], ["Ho", 0.2562, 0.4263, 0.7379], ["O", 0.0091, 0.2927, 0.831], ["Ho", 0.809, 0.1909, 0.8109], ["O", 0.5052, 0.9594, 0.9135], ["Ho", 0.8201, 0.2665, 0.679], ["O", 0.4087, 0.9623, 0.8538], ["O", 0.1705, 0.8218, 0.9615], ["O", 0.9274, 0.5386, 0.8376], ["Ho", 0.0764, 0.8464, 0.6839], ["O", 0.8417, 0.9998, 0.8265], ["O", 0.99, 0.4963, 0.899], ["Ho", 0.1044, 0.1534, 0.8235], ["O", 0.6833, 0.3599, 0.9036], ["O", 0.1794, 0.8422, 0.9074], ["O", 0.9669, 0.463, 0.6523], ["O", 0.6624, 0.2468, 0.7123], ["O", 0.4532, 0.7073, 0.771], ["O", 0.5058, 0.4966, 0.9615], ["O", 0.3726, 0.3568, 0.7623], ["O", 0.6529, 0.8318, 0.8893], ["Ho", 0.4669, 0.5891, 0.6701], ["O", 0.5144, 0.0368, 0.6543], ["O", 0.6556, 0.2925, 0.9618], ["Ho", 0.6364, 0.1062, 0.747], ["O", 0.0699, 0.0683, 0.8864], ["Ho", 0.4217, 0.3602, 0.8628], ["O", 0.5065, 0.704, 0.833], ["O", 0.3341, 0.1647, 0.9582], ["O", 0.6821, 0.3354, 0.6547], ["Ho", 0.274, 0.751, 0.7516], ["Ho", 0.1771, 0.1987, 0.9301], ["Ho", 0.4819, 0.1961, 0.6803], ["O", 0.5664, 0.5037, 0.6462], ["Ho", 0.8661, 0.8973, 0.8673], ["O", 0.1644, 0.3368, 0.9579], ["Ho", 0.2197, 0.9886, 0.8706], ["O", 0.0238, 0.0001, 0.6545], ["O", 0.8124, 0.5377, 0.7242], ["Ho", 0.582, 0.7835, 0.7314], ["O", 0.3416, 0.1984, 0.6487], ["Ho", 0.2626, 0.127, 0.7489], ["O", 0.6067, 0.0099, 0.7933], ["Ho", 0.8624, 0.7191, 0.751], ["O", 0.7427, 0.3351, 0.7764], ["O", 0.0924, 0.0845, 0.779], ["Ho", 0.3273, 0.5595, 0.8071], ["O", 0.8316, 0.6469, 0.9598], ["Ho", 0.7186, 0.5303, 0.6804], ["O", 0.7503, 0.0078, 0.7132], ["Ho", 0.0971, 0.7351, 0.8154], ["O", 0.3946, 0.1489, 0.9009], ["Ho", 0.7057, 0.9807, 0.9264], ["O", 0.659, 0.6915, 0.7], ["O", 0.1669, 0.5182, 0.7672], ["O", 0.3857, 0.3991, 0.908], ["O", 0.2091, 0.8377, 0.6509], ["Ho", 0.9819, 0.8147, 0.9366], ["Ho", 0.4623, 0.6204, 0.9319], ["Ho", 0.1023, 0.4651, 0.8617], ["Ho", 0.6518, 0.8412, 0.8015], ["O", 0.7824, 0.1671, 0.8981], ["O", 0.6218, 0.8038, 0.6507], ["Ho", 0.3502, 0.9869, 0.9361], ["Ho", 0.1599, 0.6387, 0.9306], ["O", 0.872, 0.2033, 0.764], ["Ho", 0.4452, 0.067, 0.8097], ["O", 0.465, 0.9028, 0.726], ["O", 0.0168, 0.0088, 0.9566], ["O", 0.2723, 0.3925, 0.8395], ["Ho", 0.8087, 0.9123, 0.6762], ["O", 0.6879, 0.5678, 0.7785], ["O", 0.2266, 0.6467, 0.8348], ["O", 0.042, 0.878, 0.8395], ["O", 0.3159, 0.1587, 0.836], ["O", 0.2757, 0.8814, 0.7874], ["O", 0.6513, 0.2315, 0.8342], ["O", 0.8708, 0.7431, 0.8956], ["Ho", 0.4413, 0.7878, 0.8691], ["O", 0.7647, 0.8538, 0.7618], ["Ho", 0.9387, 0.4419, 0.7507], ["O", 0.4674, 0.1592, 0.7632], ["Ho", 0.3826, 0.856, 0.6792], ["O", 0.3355, 0.6743, 0.6517], ["O", 0.9558, 0.8947, 0.7161], ["Ho", 0.5935, 0.1515, 0.8803], ["O", 0.8142, 0.1484, 0.9595], ["O", 0.1426, 0.2123, 0.7219], ["O", 0.0045, 0.6582, 0.7724], ["O", 0.2099, 0.3839, 0.6557], ["Ho", 0.1814, 0.1897, 0.6756], ["Ho", 0.1434, 0.5392, 0.6792], ["O", 0.8502, 0.1248, 0.6529], ["Ho", 0.8289, 0.546, 0.8796], ["O", 0.2692, 0.0504, 0.702], ["Ho", 0.5877, 0.3879, 0.7473], ["O", 0.1705, 0.7266, 0.7068], ["O", 0.6359, 0.8075, 0.9578], ["O", 0.3324, 0.6683, 0.9594], ["O", 0.0047, 0.383, 0.7099], ["O", 0.0021, 0.4941, 0.9605], ["O", 0.3577, 0.6111, 0.7095], ["Ho", 0.7311, 0.4566, 0.8131], ["O", 0.2984, 0.6159, 0.8972], ["Ho", 0.5261, 0.3454, 0.9353], ["Ho", 0.8391, 0.3294, 0.9334], ["O", 0.8736, 0.7107, 0.6554], ["O", 0.6391, 0.4906, 0.8517], ["O", 0.4943, 0.3829, 0.7031]]}, "structure_after_r2scan": {"lattice_angstrom": [[9.567, 5.524, 0.0], [-9.567, 5.524, 0.0], [0.0, 0.0, 45.835]], "sites_fractional": [["Ga", 0.994, 0.4954, 0.6129], ["Ga", 0.1742, 0.8355, 0.6123], ["Ga", 0.0046, 0.0004, 0.6135], ["Ga", 0.1755, 0.345, 0.6146], ["Ga", 0.3357, 0.6712, 0.6118], ["Ga", 0.3357, 0.1711, 0.61], ["Ga", 0.5137, 0.5008, 0.6088], ["Ga", 0.6597, 0.8288, 0.6121], ["Ga", 0.505, 0.0097, 0.6135], ["Ga", 0.6704, 0.336, 0.6138], ["Ga", 0.8406, 0.6766, 0.6148], ["Ga", 0.8385, 0.1598, 0.614], ["N", 0.1644, 0.6623, 0.5988], ["N", 0.3374, 0.0037, 0.5979], ["N", 0.1657, 0.1725, 0.5992], ["N", 0.3428, 0.506, 0.5989], ["N", 0.4991, 0.8397, 0.5983], ["N", 0.5062, 0.3313, 0.5964], ["N", 0.6765, 0.6738, 0.5971], ["N", 0.8342, 0.9938, 0.5991], ["N", 0.6758, 0.1709, 0.5995], ["N", 0.8336, 0.5057, 0.5994], ["N", 0.0078, 0.8375, 0.5989], ["N", 0.0031, 0.3323, 0.5996], ["Ga", 0.1658, 0.6658, 0.5559], ["Ga", 0.3342, 0.0002, 0.5555], ["Ga", 0.1656, 0.1676, 0.5561], ["Ga", 0.334, 0.5004, 0.5558], ["Ga", 0.5, 0.8347, 0.5557], ["Ga", 0.5014, 0.3326, 0.5547], ["Ga", 0.6694, 0.6687, 0.5552], ["Ga", 0.8335, 0.9991, 0.5562], ["Ga", 0.668, 0.1674, 0.5564], ["Ga", 0.8328, 0.5011, 0.5564], ["Ga", 0.0006, 0.8336, 0.5561], ["Ga", 0.0004, 0.3328, 0.5564], ["N", 0.0, 0.5, 0.5415], ["N", 0.1667, 0.8333, 0.5415], ["N", 0.0, 0.0, 0.5415], ["N", 0.1667, 0.3333, 0.5415], ["N", 0.3333, 0.6667, 0.5415], ["N", 0.3333, 0.1667, 0.5415], ["N", 0.5, 0.5, 0.5415], ["N", 0.6667, 0.8333, 0.5415], ["N", 0.5, 0.0, 0.5415], ["N", 0.6667, 0.3333, 0.5415], ["N", 0.8333, 0.6667, 0.5415], ["N", 0.8333, 0.1667, 0.5415], ["Ga", 0.0, 0.5, 0.4988], ["Ga", 0.1667, 0.8333, 0.4988], ["Ga", 0.0, 0.0, 0.4988], ["Ga", 0.1667, 0.3333, 0.4988], ["Ga", 0.3333, 0.6667, 0.4988], ["Ga", 0.3333, 0.1667, 0.4988], ["Ga", 0.5, 0.5, 0.4988], ["Ga", 0.6667, 0.8333, 0.4988], ["Ga", 0.5, 0.0, 0.4988], ["Ga", 0.6667, 0.3333, 0.4988], ["Ga", 0.8333, 0.6667, 0.4988], ["Ga", 0.8333, 0.1667, 0.4988], ["N", 0.1667, 0.6667, 0.4849], ["N", 0.3333, 1.0, 0.4849], ["N", 0.1667, 0.1667, 0.4849], ["N", 0.3333, 0.5, 0.4849], ["N", 0.5, 0.8333, 0.4849], ["N", 0.5, 0.3333, 0.4849], ["N", 0.6667, 0.6667, 0.4849], ["N", 0.8333, 1.0, 0.4849], ["N", 0.6667, 0.1667, 0.4849], ["N", 0.8333, 0.5, 0.4849], ["N", 0.0, 0.8333, 0.4849], ["N", 1.0, 0.3333, 0.4849], ["Ga", 0.1667, 0.6667, 0.4422], ["Ga", 0.3333, 1.0, 0.4422], ["Ga", 0.1667, 0.1667, 0.4422], ["Ga", 0.3333, 0.5, 0.4422], ["Ga", 0.5, 0.8333, 0.4422], ["Ga", 0.5, 0.3333, 0.4422], ["Ga", 0.6667, 0.6667, 0.4422], ["Ga", 0.8333, 1.0, 0.4422], ["Ga", 0.6667, 0.1667, 0.4422], ["Ga", 0.8333, 0.5, 0.4422], ["Ga", 0.0, 0.8333, 0.4422], ["Ga", 1.0, 0.3333, 0.4422], ["N", 0.0, 0.5, 0.4282], ["N", 0.1667, 0.8333, 0.4282], ["N", 0.0, 0.0, 0.4282], ["N", 0.1667, 0.3333, 0.4282], ["N", 0.3333, 0.6667, 0.4282], ["N", 0.3333, 0.1667, 0.4282], ["N", 0.5, 0.5, 0.4282], ["N", 0.6667, 0.8333, 0.4282], ["N", 0.5, 0.0, 0.4282], ["N", 0.6667, 0.3333, 0.4282], ["N", 0.8333, 0.6667, 0.4282], ["N", 0.8333, 0.1667, 0.4282], ["Ga", 0.0, 0.5, 0.3855], ["Ga", 0.1667, 0.8333, 0.3855], ["Ga", 0.0, 0.0, 0.3855], ["Ga", 0.1667, 0.3333, 0.3855], ["Ga", 0.3333, 0.6667, 0.3855], ["Ga", 0.3333, 0.1667, 0.3855], ["Ga", 0.5, 0.5, 0.3855], ["Ga", 0.6667, 0.8333, 0.3855], ["Ga", 0.5, 0.0, 0.3855], ["Ga", 0.6667, 0.3333, 0.3855], ["Ga", 0.8333, 0.6667, 0.3855], ["Ga", 0.8333, 0.1667, 0.3855], ["N", 0.1667, 0.6667, 0.3715], ["N", 0.3333, 1.0, 0.3715], ["N", 0.1667, 0.1667, 0.3715], ["N", 0.3333, 0.5, 0.3715], ["N", 0.5, 0.8333, 0.3715], ["N", 0.5, 0.3333, 0.3715], ["N", 0.6667, 0.6667, 0.3715], ["N", 0.8333, 1.0, 0.3715], ["N", 0.6667, 0.1667, 0.3715], ["N", 0.8333, 0.5, 0.3715], ["N", 0.0, 0.8333, 0.3715], ["N", 1.0, 0.3333, 0.3715], ["H", 0.3333, 1.0, 0.3493], ["H", 0.1667, 0.1667, 0.3493], ["H", 0.3333, 0.5, 0.3493], ["H", 0.5, 0.8333, 0.3493], ["H", 0.6667, 0.6667, 0.3493], ["H", 0.6667, 0.1667, 0.3493], ["H", 0.8333, 0.5, 0.3493], ["H", 0.0, 0.8333, 0.3493], ["H", 1.0, 0.3333, 0.3493], ["Ga", 0.9949, 0.4951, 0.9998], ["Ga", 0.1589, 0.8259, 0.0009], ["Ga", 0.9989, 0.0015, 0.9973], ["Ga", 0.1635, 0.3357, 0.9973], ["Ga", 0.3265, 0.6635, 0.9994], ["Ga", 0.329, 0.1694, 0.9993], ["Ga", 0.498, 0.5009, 0.0006], ["Ga", 0.6611, 0.827, 0.9961], ["Ga", 0.5005, 0.999, 0.0086], ["Ga", 0.6628, 0.3297, 0.0005], ["Ga", 0.8276, 0.6598, 0.9986], ["Ga", 0.8311, 0.1633, 0.9977], ["N", 0.162, 0.6627, 0.0146], ["N", 0.3306, 0.9997, 0.0128], ["N", 0.1631, 0.167, 0.013], ["N", 0.3298, 0.4995, 0.0137], ["N", 0.4968, 0.8294, 0.0137], ["N", 0.4962, 0.3314, 0.014], ["N", 0.6651, 0.6671, 0.0136], ["N", 0.8288, 0.9949, 0.0116], ["N", 0.6672, 0.1654, 0.015], ["N", 0.8289, 0.4956, 0.0143], ["N", 0.9959, 0.8333, 0.0131], ["N", 0.9958, 0.3284, 0.0134], ["Ga", 0.1659, 0.6654, 0.0567], ["Ga", 0.331, 0.0003, 0.0572], ["Ga", 0.1652, 0.167, 0.0557], ["Ga", 0.3322, 0.499, 0.0561], ["Ga", 0.5001, 0.83, 0.057], ["Ga", 0.4996, 0.3335, 0.0564], ["Ga", 0.6671, 0.6672, 0.0559], ["Ga", 0.8327, 0.999, 0.055], ["Ga", 0.6698, 0.1691, 0.0576], ["Ga", 0.8334, 0.5003, 0.0564], ["Ga", 0.9982, 0.8336, 0.0558], ["Ga", 0.9999, 0.3326, 0.0558], ["N", 0.0, 0.5, 0.0706], ["N", 0.1667, 0.8333, 0.0706], ["N", 0.0, 0.0, 0.0706], ["N", 0.1667, 0.3333, 0.0706], ["N", 0.3333, 0.6667, 0.0706], ["N", 0.3333, 0.1667, 0.0706], ["N", 0.5, 0.5, 0.0706], ["N", 0.6667, 0.8333, 0.0706], ["N", 0.5, 0.0, 0.0706], ["N", 0.6667, 0.3333, 0.0706], ["N", 0.8333, 0.6667, 0.0706], ["N", 0.8333, 0.1667, 0.0706], ["Ga", 0.0, 0.5, 0.1133], ["Ga", 0.1667, 0.8333, 0.1133], ["Ga", 0.0, 0.0, 0.1133], ["Ga", 0.1667, 0.3333, 0.1133], ["Ga", 0.3333, 0.6667, 0.1133], ["Ga", 0.3333, 0.1667, 0.1133], ["Ga", 0.5, 0.5, 0.1133], ["Ga", 0.6667, 0.8333, 0.1133], ["Ga", 0.5, 0.0, 0.1133], ["Ga", 0.6667, 0.3333, 0.1133], ["Ga", 0.8333, 0.6667, 0.1133], ["Ga", 0.8333, 0.1667, 0.1133], ["N", 0.1667, 0.6667, 0.1273], ["N", 0.3333, 1.0, 0.1273], ["N", 0.1667, 0.1667, 0.1273], ["N", 0.3333, 0.5, 0.1273], ["N", 0.5, 0.8333, 0.1273], ["N", 0.5, 0.3333, 0.1273], ["N", 0.6667, 0.6667, 0.1273], ["N", 0.8333, 1.0, 0.1273], ["N", 0.6667, 0.1667, 0.1273], ["N", 0.8333, 0.5, 0.1273], ["N", 0.0, 0.8333, 0.1273], ["N", 1.0, 0.3333, 0.1273], ["Ga", 0.1667, 0.6667, 0.17], ["Ga", 0.3333, 1.0, 0.17], ["Ga", 0.1667, 0.1667, 0.17], ["Ga", 0.3333, 0.5, 0.17], ["Ga", 0.5, 0.8333, 0.17], ["Ga", 0.5, 0.3333, 0.17], ["Ga", 0.6667, 0.6667, 0.17], ["Ga", 0.8333, 1.0, 0.17], ["Ga", 0.6667, 0.1667, 0.17], ["Ga", 0.8333, 0.5, 0.17], ["Ga", 0.0, 0.8333, 0.17], ["Ga", 1.0, 0.3333, 0.17], ["N", 0.0, 0.5, 0.184], ["N", 0.1667, 0.8333, 0.184], ["N", 0.0, 0.0, 0.184], ["N", 0.1667, 0.3333, 0.184], ["N", 0.3333, 0.6667, 0.184], ["N", 0.3333, 0.1667, 0.184], ["N", 0.5, 0.5, 0.184], ["N", 0.6667, 0.8333, 0.184], ["N", 0.5, 0.0, 0.184], ["N", 0.6667, 0.3333, 0.184], ["N", 0.8333, 0.6667, 0.184], ["N", 0.8333, 0.1667, 0.184], ["Ga", 0.0, 0.5, 0.2267], ["Ga", 0.1667, 0.8333, 0.2267], ["Ga", 0.0, 0.0, 0.2267], ["Ga", 0.1667, 0.3333, 0.2267], ["Ga", 0.3333, 0.6667, 0.2267], ["Ga", 0.3333, 0.1667, 0.2267], ["Ga", 0.5, 0.5, 0.2267], ["Ga", 0.6667, 0.8333, 0.2267], ["Ga", 0.5, 0.0, 0.2267], ["Ga", 0.6667, 0.3333, 0.2267], ["Ga", 0.8333, 0.6667, 0.2267], ["Ga", 0.8333, 0.1667, 0.2267], ["N", 0.1667, 0.6667, 0.2406], ["N", 0.3333, 1.0, 0.2406], ["N", 0.1667, 0.1667, 0.2406], ["N", 0.3333, 0.5, 0.2406], ["N", 0.5, 0.8333, 0.2406], ["N", 0.5, 0.3333, 0.2406], ["N", 0.6667, 0.6667, 0.2406], ["N", 0.8333, 1.0, 0.2406], ["N", 0.6667, 0.1667, 0.2406], ["N", 0.8333, 0.5, 0.2406], ["N", 0.0, 0.8333, 0.2406], ["N", 1.0, 0.3333, 0.2406], ["H", 0.3333, 1.0, 0.2629], ["H", 0.1667, 0.1667, 0.2629], ["H", 0.3333, 0.5, 0.2629], ["H", 0.5, 0.8333, 0.2629], ["H", 0.6667, 0.6667, 0.2629], ["H", 0.6667, 0.1667, 0.2629], ["H", 0.8333, 0.5, 0.2629], ["H", 0.0, 0.8333, 0.2629], ["H", 1.0, 0.3333, 0.2629], ["Ho", 0.9167, 0.0571, 0.7463], ["Ho", 0.2147, 0.41, 0.7391], ["O", 0.9958, 0.3056, 0.8319], ["Ho", 0.7947, 0.1963, 0.811], ["O", 0.489, 0.9641, 0.9128], ["Ho", 0.8173, 0.2702, 0.6796], ["O", 0.3918, 0.9689, 0.8531], ["O", 0.1599, 0.8218, 0.9608], ["O", 0.9172, 0.5435, 0.8404], ["Ho", 0.0653, 0.8424, 0.6852], ["O", 0.8254, 0.0099, 0.8263], ["O", 0.9674, 0.51, 0.9004], ["Ho", 0.0974, 0.1715, 0.8244], ["O", 0.663, 0.3659, 0.9023], ["O", 0.1649, 0.8501, 0.9068], ["O", 0.9641, 0.4613, 0.653], ["O", 0.6567, 0.2449, 0.7122], ["O", 0.4375, 0.7173, 0.7724], ["O", 0.4978, 0.5007, 0.9608], ["O", 0.3493, 0.3418, 0.7562], ["O", 0.6433, 0.8506, 0.8872], ["Ho", 0.4629, 0.5842, 0.6725], ["O", 0.504, 0.0336, 0.6541], ["O", 0.6435, 0.2991, 0.9612], ["Ho", 0.6248, 0.105, 0.7471], ["O", 0.061, 0.0809, 0.885], ["Ho", 0.4138, 0.3718, 0.8604], ["O", 0.4836, 0.7135, 0.8338], ["O", 0.3254, 0.1671, 0.958], ["O", 0.6772, 0.333, 0.6549], ["Ho", 0.2718, 0.7575, 0.7515], ["Ho", 0.1697, 0.1996, 0.9293], ["Ho", 0.4753, 0.1931, 0.6803], ["O", 0.5626, 0.5066, 0.6468], ["Ho", 0.8578, 0.9122, 0.8672], ["O", 0.1665, 0.3395, 0.9576], ["Ho", 0.207, 0.9964, 0.8699], ["O", 0.0147, 0.9977, 0.6554], ["O", 0.8085, 0.5369, 0.7239], ["Ho", 0.568, 0.7782, 0.7329], ["O", 0.3366, 0.1974, 0.649], ["Ho", 0.2389, 0.1172, 0.7486], ["O", 0.5901, 0.0151, 0.7936], ["Ho", 0.8298, 0.7075, 0.7509], ["O", 0.7224, 0.3296, 0.7761], ["O", 0.0809, 0.1009, 0.7801], ["Ho", 0.3047, 0.5734, 0.8084], ["O", 0.8312, 0.651, 0.9594], ["Ho", 0.7131, 0.526, 0.6804], ["O", 0.7369, 0.9982, 0.7149], ["Ho", 0.0773, 0.742, 0.816], ["O", 0.3766, 0.1505, 0.901], ["Ho", 0.6872, 0.9864, 0.9254], ["O", 0.6528, 0.6894, 0.7022], ["O", 0.147, 0.5299, 0.7676], ["O", 0.3782, 0.4064, 0.9063], ["O", 0.1985, 0.8341, 0.6518], ["Ho", 0.9716, 0.8188, 0.9354], ["Ho", 0.444, 0.6181, 0.9321], ["Ho", 0.0659, 0.4799, 0.8616], ["Ho", 0.6331, 0.8492, 0.8031], ["O", 0.7633, 0.1764, 0.8979], ["O", 0.621, 0.7985, 0.6517], ["Ho", 0.3341, 0.9894, 0.9352], ["Ho", 0.1453, 0.6423, 0.9314], ["O", 0.8579, 0.2049, 0.7637], ["Ho", 0.4304, 0.0724, 0.8093], ["O", 0.4567, 0.8997, 0.7252], ["O", 0.0154, 0.0122, 0.956], ["O", 0.2682, 0.3954, 0.8342], ["Ho", 0.8009, 0.912, 0.6781], ["O", 0.6506, 0.5525, 0.7757], ["O", 0.2067, 0.6583, 0.8359], ["O", 0.0249, 0.8813, 0.8403], ["O", 0.3056, 0.1659, 0.8359], ["O", 0.2472, 0.8814, 0.7856], ["O", 0.6352, 0.2357, 0.8335], ["O", 0.854, 0.7542, 0.8953], ["Ho", 0.4239, 0.7967, 0.8704], ["O", 0.7446, 0.8497, 0.7638], ["Ho", 0.9174, 0.4423, 0.7508], ["O", 0.4484, 0.1516, 0.7616], ["Ho", 0.3721, 0.8551, 0.6788], ["O", 0.3348, 0.6737, 0.6531], ["O", 0.947, 0.8897, 0.7187], ["Ho", 0.5773, 0.1598, 0.8794], ["O", 0.8035, 0.1541, 0.9583], ["O", 0.1146, 0.1983, 0.7209], ["O", 0.9357, 0.632, 0.7804], ["O", 0.2024, 0.3809, 0.6562], ["Ho", 0.174, 0.1856, 0.6759], ["Ho", 0.14, 0.5389, 0.6801], ["O", 0.8404, 0.1232, 0.6541], ["Ho", 0.8058, 0.5548, 0.8793], ["O", 0.2574, 0.051, 0.7014], ["Ho", 0.5624, 0.3753, 0.7461], ["O", 0.1644, 0.727, 0.7072], ["O", 0.624, 0.8116, 0.9565], ["O", 0.3188, 0.6672, 0.9594], ["O", 0.0001, 0.3871, 0.7113], ["O", 0.9928, 0.489, 0.9603], ["O", 0.3399, 0.5915, 0.7117], ["Ho", 0.7315, 0.4727, 0.8101], ["O", 0.2813, 0.6229, 0.8978], ["Ho", 0.5089, 0.346, 0.9346], ["Ho", 0.8212, 0.3362, 0.9331], ["O", 0.8692, 0.7084, 0.656], ["O", 0.6303, 0.5011, 0.8485], ["O", 0.4972, 0.3849, 0.7005]]}, "definitions": "The barrier for holes is the channel's valence edge less the insulator's, and that for electrons is the insulator's conduction edge less the channel's. By our own rule, the glass's valence edge passes over one filled level for every 20 anions, which in oxides usually puts it 0.2 to 0.7 eV under the highest, and with nitrogen can put it further. Its conduction edge passes over up to as many empty levels that are spread over fewer than ten atoms.", "run_times": ["r²SCAN and HSE06 on the channel's crystal in our DFT code (4 atoms): 11 s on 16 vCPUs (Intel Xeon).", "melt, quench and vibrations of the glass with PET-MAD, 6 runs (95 atoms): 888 to 1,069 s each on 4 vCPUs (Intel Xeon).", "r²SCAN relaxation of the glass in our DFT code, 6 runs (95 atoms): 86 to 418 s each on 16 vCPUs (AMD EPYC).", "levels of the glass in our DFT code, once with HSE06 and twice with dielectric-dependent PBE0, 6 runs (95 atoms): 182 to 625 s each on 16 vCPUs (AMD EPYC, Intel Xeon).", "melt and quench of the insulator on the channel with PET-MAD, 10 runs (277 atoms): 748 to 1,591 s each on 16 vCPUs (AMD EPYC, Intel Xeon).", "r²SCAN relaxation of the stack in our DFT code, 10 runs (367 atoms): 427 to 1,681 s each on 16 vCPUs (Intel Xeon)."]}